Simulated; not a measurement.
{"formula": "TiV5(PO4)6", "space_group": "P1", "property": "altermagnetism and spin splitting", "method": {"name": "r²SCAN+U (U = 1.4 eV on Ti and 1 eV on V)", "program": "dft", "known_error": "Its classing of a given order agreed with a second analysis for all 137 antiferromagnets in our tests, so it is as sure as the calculated order and structure."}, "notes": ["These values belong to the calculated collinear order, which may well not be the real one, and another order would have others.", "In the calculated order, spins are opposed in all of the V1–V2 pairs at 2.90 Å and in none of the V4–V5 pairs at 2.91 Å. An element's sites are numbered as they come in the structure. The real crystal's pattern can be another.", "The remaining notes are on the crystal's structure and ground state.", "In our tests on oxides, the gap in r²SCAN with a U missed measured ones by 0.5 eV on average, and was about as often too wide as too narrow.", "r²SCAN+U can choose the wrong magnetic order, or give one to a crystal that really has none.", "With a U, an order of the d orbitals can distort a crystal far more than it really does."], "caution": "The crystal's structure or ground state is in some doubt; see the notes after the results.", "values": {"is_altermagnet": false, "largest_spin_moment_within_a_sphere_μB": 2.16}, "structure": {"cell": {"a": 8.39, "b": 8.443, "c": 8.474, "alpha": 60.68, "beta": 61.01, "gamma": 61.14}, "sites": [["Ti", "1a", 0, 0, 0], ["V", "1a", 0.1453, 0.1417, 0.1455], ["V", "1a", 0.2886, 0.2832, 0.2855], ["V", "1a", 0.5004, 0.5026, 0.504], ["V", "1a", 0.6455, 0.6431, 0.6444], ["V", "1a", 0.7887, 0.7827, 0.7872], ["P", "1a", 0.0998, 0.6845, 0.3944], ["P", "1a", 0.1892, 0.6001, 0.8952], ["P", "1a", 0.3958, 0.099, 0.6871], ["P", "1a", 0.6, 0.8901, 0.1881], ["P", "1a", 0.6878, 0.3923, 0.1012], ["P", "1a", 0.8929, 0.1866, 0.6006], ["O", "1a", 0.0361, 0.6427, 0.8216], ["O", "1a", 0.0519, 0.2028, 0.404], ["O", "1a", 0.0799, 0.8872, 0.2366], ["O", "1a", 0.1388, 0.7587, 0.9674], ["O", "1a", 0.1416, 0.5315, 0.325], ["O", "1a", 0.2047, 0.4011, 0.0522], ["O", "1a", 0.2362, 0.0772, 0.888], ["O", "1a", 0.2537, 0.6487, 0.4641], ["O", "1a", 0.3269, 0.1393, 0.5326], ["O", "1a", 0.3893, 0.5931, 0.7387], ["O", "1a", 0.4018, 0.0464, 0.207], ["O", "1a", 0.4597, 0.2558, 0.6534], ["O", "1a", 0.5345, 0.321, 0.1381], ["O", "1a", 0.5555, 0.8987, 0.7027], ["O", "1a", 0.5931, 0.7312, 0.3876], ["O", "1a", 0.6436, 0.8199, 0.0354], ["O", "1a", 0.6516, 0.4537, 0.2577], ["O", "1a", 0.703, 0.553, 0.9003], ["O", "1a", 0.7357, 0.3853, 0.5928], ["O", "1a", 0.7603, 0.9624, 0.1406], ["O", "1a", 0.8224, 0.0318, 0.6431], ["O", "1a", 0.89, 0.2338, 0.0773], ["O", "1a", 0.8967, 0.6995, 0.553], ["O", "1a", 0.9654, 0.1361, 0.7605]], "relaxed_in": "r²SCAN+U (U = 1.4 eV on Ti and 1 eV on V)", "starting_structure": "a calculated one from the Materials Project"}, "ground_state": {"method": "r²SCAN+U", "program": "dft", "energy_above_hull_meV_per_atom": 32, "magnetic_order": "antiferromagnetic", "kind_of_order_is_decided_in_this_method": false}, "notes_on_the_results": {"notes": ["It isn't an altermagnet, since a translation takes one spin's atoms to the other's, which makes the two spins' bands the same at every k-point. None of the orders that were searched is one.", "The remaining notes are on the crystal's structure and ground state.", "The crystal's structure is within 0.1 Å of space group R3.", "The crystal's relaxation began in space group R3 with 36 atoms in the primitive cell, and didn't keep that symmetry.", "The magnetic order is undecided, since the lowest states are too close to rank with confidence."]}}